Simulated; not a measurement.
{"formula": "InVO(PO4)", "space_group": "P-1", "property": "orbital make-up of the electronic states", "method": {"name": "r²SCAN+U (U = 1 eV on V), with Löwdin's projections of the states", "program": "our DFT code", "known_error": "In our tests on eleven compounds of Cr to Ni, VASP's U, which acts on other orbitals than our DFT code's, gave the d states 1 to 9 points more of the valence edge, in one made the lowest empty state another band's, and moved the d states' centre up by up to 0.4 eV and the anion's p down by up to 0.6 in the five where those were compared, while another choice of orbitals often changes a share by 10 to 60% of itself."}, "notes": ["Our DFT code projects the states on free atoms' orbitals, made orthogonal by Löwdin's method, and our own script averages over energy, so counts and shares are approximate.", "A shell's centre is the mean energy of the middle 80% of its filled states, over all its element's atoms, and its marks are the means around their 10% and 90% points. Its count includes its share of the bonds, so a formally empty shell has one too.", "What a shell has below the lowest energy that is counted, as in the 2s bands of N, O and F, is left out, so its count can be short.", "Energies are from the valence-band top, and states are counted down to −12 eV, or −17 for In 5s. A shell may have gaps between its marks, so its centre is a mean and needn't be a level. Weight in a distant band can pull a mark far out, and the centre too.", "The U lowers the filled states of the shell that it acts on and raises the empty ones, so these figures depend on its size.", "The shares of the highest filled and the lowest empty state are means over any states that are degenerate with them. Those within 0.3 eV can differ, since a flatter band nearby can outweigh that state.", "The rest of the states lies in shells that aren't named, such as most elements' outer s, or in no orbital, as between the atoms. Most metals' empty p shells aren't projected on, so their neighbours' counts and shares take in part of that weight.", "These states are calculated without spin–orbit coupling, which would split In 5p.", "The remaining notes are on the crystal's structure and ground state.", "In our tests on oxides, the gap in r²SCAN with a U missed measured ones by 0.5 eV on average, and was about as often too wide as too narrow.", "r²SCAN+U can choose the wrong magnetic order, or give one to a crystal that really has none."], "caution": "The crystal's structure or ground state is in some doubt; see the notes after the results.", "values": {"filled_shells": {"In 5s": {"electrons_per_atom": 0.9, "centre_eV": -4.4, "lower_mark_eV": -8.2, "upper_mark_eV": -1.0}, "In 5p": {"electrons_per_atom": 0.9, "centre_eV": -4.0, "lower_mark_eV": -7.7, "upper_mark_eV": -1.0}, "V 3d": {"electrons_per_atom": 3.1, "centre_eV": -2.18, "lower_mark_eV": -6.5, "upper_mark_eV": -0.1}, "P 3p": {"electrons_per_atom": 1.0, "centre_eV": -7.07, "lower_mark_eV": -7.9, "upper_mark_eV": -4.4}, "O 2p": {"electrons_per_atom": 5.0, "centre_eV": -4.57, "lower_mark_eV": -7.9, "upper_mark_eV": -2.4}}, "shares_within_0.3_eV_of_the_valence_band_top_percent": {"V 3d": 71, "O 2p": 20, "In 5p": 4, "In 5s": 3, "P 3p": 1, "the rest": 2}, "shares_within_0.3_eV_of_the_conduction_band_bottom_percent": {"V 3d": 85, "O 2p": 9, "In 5s": 2, "In 5p": 1, "the rest": 2}, "shares_of_the_highest_filled_state_percent": {"V 3d": 72, "O 2p": 23, "In 5p": 2, "In 5s": 1, "P 3p": 1, "the rest": 1}, "shares_of_the_lowest_empty_state_percent": {"V 3d": 74, "In 5s": 11, "O 2p": 8, "In 5p": 2, "P 3p": 1, "the rest": 4}}, "structure": {"cell": {"a": 5.11, "b": 6.28, "c": 6.674, "alpha": 109.38, "beta": 108.75, "gamma": 95.45}, "sites": [["In", "2i", 0.0748, 0.2922, 0.0134], ["V", "2i", 0.3414, 0.8673, 0.7445], ["P", "2i", 0.3312, 0.3117, 0.5988], ["O", "2i", 0.0801, 0.2909, 0.3849], ["O", "2i", 0.2318, 0.1649, 0.7173], ["O", "2i", 0.2697, 0.9903, 0.0394], ["O", "2i", 0.4222, 0.7696, 0.4629], ["O", "2i", 0.4384, 0.5653, 0.7745]], "relaxed_in": "r²SCAN+U (U = 1 eV on V)", "starting_structure": "a guess, made by putting other elements into another crystal's structure, and relaxing or resizing it with learned potentials"}, "ground_state": {"method": "r²SCAN+U", "program": "our DFT code", "energy_above_hull_meV_per_atom": 0, "magnetic_order": "antiferromagnetic"}, "notes_on_the_results": {"notes": ["The remaining notes are on the crystal's structure and ground state.", "The electrons with a U may settle in several states, and this is the lowest that a search found in this cell."]}, "run_times": {"this_property": ["Our DFT code, r²SCAN+U single point with density of states (32 atoms, 72 k-points, 540-point k-mesh for the density of states, spin-polarised): 2.9 min on 16 vCPUs (AMD EPYC)."]}}